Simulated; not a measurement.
{"formula": "C13H11N3O7", "space_group": "P2_1", "property": "refractive index and optical absorption", "method": {"name": "r²SCAN+rVV10 by independent particles, moved to HSE06's gap, without excitons, local fields, phonons or spin–orbit coupling", "program": "dft", "known_error": "In our tests on three crystals of molecules or rare-gas atoms the refractive index was 6 to 9% too high, partly because their relaxed cells are denser than the measured ones."}, "notes": ["Local fields, which are strong in a molecule or a molecular ion, would lower the index most along its bonds, and can halve the birefringence, though they hardly changed a carbonate's.", "The onsets rest on HSE06's gap, which is too narrow in such crystals, and leave out excitons, which lower a real edge and so take back much of that error, or reverse it. In our two tests, that gap lay 0.3 and 0.4 eV above the measured edge of absorption.", "Coordinates of k are in the reciprocal axes of the conventional cell."], "caution": "The crystal's structure or ground state is in some doubt; see the notes after the results.", "values": {"refractive_index_at_long_wavelengths": 1.8, "electronic_permittivity": 3.24, "refractive_index_at_589_nm": 1.86, "refractive_index_at_589_nm_by_polarisation": {"at 15° from a": 1.64, "along b": 1.93, "at 20° from c": 1.99}, "birefringence_at_long_wavelengths": 0.31, "birefringence_at_589_nm": 0.349, "abbe_number": null, "onset_of_direct_absorption_at_1_per_μm_eV": 2.98, "onset_above_band_gap_eV": 0.23, "onset_of_direct_absorption_at_10_per_μm_eV": 4.15, "direct_absorption_at_589_nm_per_μm": 0, "efficiency_of_an_ideal_solar_cell_0.5_μm_thick_by_direct_absorption_percent": 4.2}, "structure": {"cell": {"a": 9.118, "b": 5.951, "c": 11.93, "beta": 95.25}, "sites": [["C", "2a", 0.0645, 0.0374, 0.3832], ["C", "2a", 0.0753, 0.8406, 0.3218], ["C", "2a", 0.1574, 0.0709, 0.4807], ["C", "2a", 0.1748, 0.6735, 0.3587], ["C", "2a", 0.1992, 1, 0.9611], ["C", "2a", 0.2246, 0.1218, 0.8657], ["C", "2a", 0.2515, 0.0661, 0.0686], ["C", "2a", 0.2601, 0.9074, 0.5151], ["C", "2a", 0.2687, 0.706, 0.456], ["C", "2a", 0.302, 0.323, 0.8777], ["C", "2a", 0.3275, 0.2676, 0.0773], ["C", "2a", 0.3245, 0.4685, 0.7774], ["C", "2a", 0.3525, 0.3979, 0.9848], ["H", "2a", -0.0142, 0.1661, 0.3546], ["H", "2a", 0.0058, 0.817, 0.2441], ["H", "2a", 0.1521, 0.2249, 0.5285], ["H", "2a", 0.1803, 0.5159, 0.3139], ["H", "2a", 0.1812, 0.0613, 0.784], ["H", "2a", 0.2304, 0.9699, 0.1423], ["H", "2a", 0.3508, 0.105, 0.6458], ["H", "2a", 0.357, 0.4974, 0.5698], ["H", "2a", 0.3603, 0.8283, 0.6769], ["H", "2a", 0.4087, 0.5574, 0.9959], ["H", "2a", 0.4726, 0.9438, 0.5876], ["O", "2a", 0.0392, 0.7621, 0.8577], ["O", "2a", 0.1038, 0.6763, 0.0316], ["O", "2a", 0.316, 0.3747, 0.6817], ["O", "2a", 0.3467, 0.6728, 0.7954], ["O", "2a", 0.3587, 0.2299, 0.27], ["O", "2a", 0.3714, 0.5486, 0.4912], ["O", "2a", 0.4282, 0.5416, 0.1973], ["N", "2a", 0.1076, 0.7983, 0.9489], ["N", "2a", 0.3754, 0.3519, 0.1897], ["N", "2a", 0.3665, 0.9462, 0.6116]], "relaxed_in": "r²SCAN+rVV10", "starting_structure": "a measured one from the Crystallography Open Database"}, "ground_state": {"method": "r²SCAN+rVV10", "program": "dft", "energy_above_hull_meV_per_atom": 389, "magnetic_order": "none"}, "notes_on_the_results": {"notes": ["Every transition is moved up by 0.89 eV, which makes the least direct gap 2.74 eV, as in HSE06. That is also its band gap.", "The transition across r²SCAN+rVV10's least direct gap, at the zone-boundary point k = (0.5, 0, −0.5), is forbidden or nearly so: its Kane energy 2|p|²/m is under 0.01 eV. The first transition at that point whose mean Kane energy is 1 eV or more lies 2.76 eV higher.", "Some polarisation reaches 1 per μm at 2.93 eV, and at 3.81 eV all of them do, a spread of 0.87 eV. The first polarisation lies at 23° from c and the last at 34° from c, 11° apart. In between, the strongest absorption falls back to 0.77 per μm, at 3.44 eV.", "Up to 10 eV, the mean ε₂, smoothed by 0.1 eV, has 5 peaks, of which the lowest in energy and the most prominent are 2.8 at 4.8 eV, 5.2 at 5.7 eV, 5.2 at 6.1 eV and 1.2 at 8.7 eV.", "The mean index rises by 0.0540 from 656 to 486 nm, for an Abbe number of 15.9, which doesn't count, since the crystal absorbs at or near those wavelengths.", "Sunlight (AM1.5G) offers 3.6 mA/cm² above the band gap of 2.74 eV, of which a film 500 nm thick on a mirror, with no reflection at its front, absorbs 1.9. With only the radiative loss of a perfect absorber with that gap, a film's efficiency would be 4.2%.", "The remaining notes are on the crystal's structure and ground state.", "Its volume ends 7% smaller than in the measured structure from which it began. The calculation leaves out thermal and zero-point expansion.", "In our tests on crystals of molecules, so narrow a gap in r²SCAN+rVV10 was typically 25 to 40% narrower than HSE06's, which may itself be too narrow."]}, "run_times": {"this_property": ["HSE06 single point with band energies (68 atoms, 18 k-points, bands at 6 k-points): 47 s on 32 vCPUs (Intel Xeon).", "r²SCAN+rVV10 single point with independent-particle optics (68 atoms, 32 k-points, 16-point k-mesh for the optics, 280 bands, k·p interpolation between the k-points): 2.1 min on 16 vCPUs (Intel Xeon).", "r²SCAN+rVV10 single point with independent-particle optics (68 atoms, 32 k-points, 1 k-point for the optics, 87 empty bands): 72 s on 16 vCPUs (Intel Xeon).", "Together these used 78 vCPU-minutes."]}}